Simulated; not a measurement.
{"formula": "Ca2PdGa3", "space_group": "Fmmm", "property": "Bader charges", "method": {"name": "r²SCAN, with Bader's analysis of the density", "program": "our DFT code", "known_error": "In our tests on over 100 crystals, our DFT code's and VASP's mean charges of an element differed by 0.01 e in the median, and by about 0.3 e at most, in perchlorates, where our DFT code's match a calculation with all the electrons."}, "notes": ["Sites are numbered by element in the order of the structure's list, and are given only where an element's atoms differ by 0.05 e or more.", "A Bader charge is not an oxidation state: in a salt it's usually smaller, and in an alloy it also counts how the atoms share the space.", "Our own script averages the atoms' charges, and gives any maximum of the density on a bond between two like atoms of a non-metal or metalloid to those atoms.", "Electrons between the atoms, as in an electride, count as an atom's unless the density has a maximum there."], "values": {"mean_charges_e": {"Ca": 1.37, "Pd": -1.15, "Ga": -0.53}, "charges_of_unlike_sites_e": {"Ga1": -0.46, "Ga2": -0.57}, "mean_basin_volumes_Å3": {"Ca": 13.8, "Pd": 26.9, "Ga": 24.1}}, "structure": {"cell": {"a": 7.269, "b": 8.979, "c": 15.522}, "sites": [["Ca", "8f", 0.25, 0.25, 0.25], ["Ca", "8g", 0.2475, 0, 0], ["Pd", "8i", 0, 0, 0.1666], ["Ga", "8i", 0, 0, 0.3302], ["Ga", "16m", 0, 0.2459, 0.0847]], "relaxed_in": "r²SCAN", "starting_structure": "a calculated one from the Alexandria database"}, "ground_state": {"method": "r²SCAN", "program": "our DFT code", "energy_above_hull_meV_per_atom": 56, "magnetic_order": "none"}, "notes_on_the_results": {"notes": ["The remaining notes are on the crystal's structure and ground state.", "The crystal lies 56 meV per atom above another structure of this formula, one from Alexandria in space group Cm."]}, "run_times": {"this_property": ["Our DFT code, r²SCAN single point with Bader charges (12 atoms, 384 k-points): 13 s on 16 vCPUs (Intel Xeon)."]}}